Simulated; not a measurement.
{"formula": "RuOF", "space_group": "P4_12_12", "property": "orbital make-up of the electronic states", "method": {"name": "r²SCAN, with Löwdin's projections of the states", "program": "our DFT code", "known_error": "In our tests on 61 crystals, our DFT code and VASP agreed within 0.05 eV on a centre and 1 point on a share nine times in ten, but another choice of orbitals often changes a share by 10 to 60% of itself, and typically moves a centre by 0.1 eV, or by 0.3 for an early metal's d and 0.7 for a metal's p."}, "notes": ["Our DFT code projects the states on free atoms' orbitals, made orthogonal by Löwdin's method, and our own script averages over energy, so counts and shares are approximate.", "A shell's centre is the mean energy of the middle 80% of its filled states, over all its element's atoms, and its marks are the means around their 10% and 90% points. Its count includes its share of the bonds, so a formally empty shell has one too.", "What a shell has below the lowest energy that is counted, as in the 2s bands of N, O and F, is left out, so its count can be short.", "Energies are from the Fermi level, and states are counted down to −12 eV. A shell may have gaps between its marks, so its centre is a mean and needn't be a level. Weight in a distant band can pull a mark far out, and the centre too.", "Densities of states are of both spins, and are converged to about 5%, except beside narrow peaks and in dips. Those at the Fermi level are averaged over about 0.1 eV, so beside a steep edge they take in its tail.", "The rest of the states lies in shells that aren't named, such as most elements' outer s, or in no orbital, as between the atoms. Most metals' empty p shells aren't projected on, so their neighbours' counts and shares take in part of that weight."], "caution": "The crystal's structure or ground state is in some doubt; see the notes after the results.", "structure": {"cell": {"a": 4.648, "c": 6.301}, "sites": [["Ru", "4a", 0.0302, 0.0302, 0], ["O", "4a", 0.3208, 0.3208, 0], ["F", "4a", 0.708, 0.708, 0]], "relaxed_in": "r²SCAN", "starting_structure": "a calculated one from the Open Quantum Materials Database"}, "values": {"filled_shells": {"Ru 4d": {"electrons_per_atom": 6.3, "centre_eV": -2.29, "lower_mark_eV": -7.7, "upper_mark_eV": -0.4}, "O 2p": {"electrons_per_atom": 4.8, "centre_eV": -5.58, "lower_mark_eV": -7.7, "upper_mark_eV": -2.8}, "F 2p": {"electrons_per_atom": 5.6, "centre_eV": -7.16, "lower_mark_eV": -8.6, "upper_mark_eV": -5.0}}, "states_at_the_fermi_level_per_eV_per_atom": 0.024, "mean_states_per_eV_per_atom_in_ranges_from_the_fermi_level": {"−1.5 to 0 eV": 1.11, "−0.3 to 0 eV": 0.63, "0 to 0.3 eV": 0.037, "0 to 1.5 eV": 0.3}, "shares_at_the_fermi_level_percent": {"Ru 4d": 74, "O 2p": 19, "F 2p": 5, "the rest": 2}, "states_at_the_fermi_level_per_eV_per_atom_of_its_element": {"Ru 4d": 0.054, "O 2p": 0.014, "F 2p": 0.004}}, "ground_state": {"method": "r²SCAN", "program": "our DFT code", "energy_above_hull_meV_per_atom": 118, "magnetic_order": "none"}, "notes_on_the_results": {"notes": ["Within 1.5 eV of the Fermi level the density of states, per eV and atom and averaged over about 0.1 eV, is highest (1.99) at −0.70 eV. It stays above half of that from −1.33 to −0.58 eV. Within 1.5 eV of the Fermi level it is lowest (0.015) at +0.05 eV.", "The remaining notes are on the crystal's structure and ground state.", "The ground state's bands, in r²SCAN, touch or overlap only slightly, and that functional can close a real gap."]}, "run_times": {"this_property": ["Our DFT code, r²SCAN single point with density of states (12 atoms, 245 k-points, 2,156-point k-mesh for the density of states): 14 s on 16 vCPUs (AMD EPYC)."]}}